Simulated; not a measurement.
{"formula": "Ca3AgAu4", "space_group": "P4/mmm", "property": "optical response and colour of a metal", "method": {"name": "r²SCAN", "program": "dft", "known_error": "In our tests on 21 metals, its reflectance near 633 nm missed the measured one by 4 percentage points in the median, but by 19 to 28 in copper, TiN and AuAl₂, and in an earlier test by 38 in VN."}, "notes": ["The spectrum is that of independent particles, without local fields or spin–orbit coupling. The free electrons' damping isn't calculated, but taken as 0.1 eV. The transitions between bands are smeared by 0.1 eV, and their lifetimes, which would smooth peaks and dips, are left out.", "A reflectance is a flat surface's at normal incidence, and the colour is that of its mirror reflection in daylight. They and ε are means over polarisations. The film is free-standing and has that mean ε, and the sunlight is AM1.5G. The sphere is far smaller than the wavelength, and a value for a range is a mean over photon energy. The dip is the lowest clear local minimum from 390 to 750 nm, and its place is only rough.", "r²SCAN puts the filled d bands of Au too high, so any transitions from them begin too low, in a true metal by some tenths of an eV.", "The lowest plasmon is taken as the first energy at which ε₁ rises through zero with an ε₂ under 2, or under 5 if that zero is sharp. The strongest peak of energy loss can lie far higher. Over 8 eV ε₁ often grazes zero, so the plasmon can be many eV wide, and another zero could have counted. Its energy hasn't been tested against measurement."], "values": {"unscreened_plasma_energy_of_free_electrons_eV": 5.4, "least_unscreened_plasma_energy_over_polarisations_eV": 5.33, "polarisation_of_plasmon_and_onset": "none, as they are those of the mean ε", "lowest_plasmon_eV": 10.83, "interband_onset_eV": null, "reflectance_percent": {"450 nm": 60, "550 nm": 63, "633 nm": 63, "650 nm": 61}, "permittivity_at_633_nm": {"ε1": -8.7, "ε2": 15}, "dip_in_reflectance": {"wavelength_nm": 700, "reflectance_percent": 55}, "interband_ε2": {"0.5 eV": 78, "0.75 eV": 42, "1 eV": 20, "1.25 eV": 12, "1.5 eV": 9.2, "2 eV": 14, "3 eV": 4.5, "5 eV": 4.4}, "plasmonic_quality_−ε1/ε2_at_633_nm": 0.58, "colour_CIELAB": {"L*": 83, "a*": 1, "b*": 3, "C*": 3}, "sunlight_absorbed_by_an_opaque_piece_percent": 31, "daylight_through_a_10_nm_film_percent": 36, "width_of_hyperbolic_range_eV": 0.0, "absorption_of_a_small_sphere_in_water_um2_per_um3": {"400 to 700 nm": 32, "700 to 1350 nm": 6.7}, "mean_interband_ε2_from_800_to_2500_nm": 30}, "structure": {"cell": {"a": 4.966, "c": 7.104}, "sites": [["Ca", "1a", 0, 0, 0], ["Ca", "1b", 0, 0, 0.5], ["Ca", "1c", 0.5, 0.5, 0], ["Ag", "1d", 0.5, 0.5, 0.5], ["Au", "4i", 0, 0.5, 0.2575]], "relaxed_in": "r²SCAN", "starting_structure": "a calculated one from the Alexandria database"}, "ground_state": {"method": "r²SCAN", "program": "dft", "energy_above_hull_meV_per_atom": 67, "magnetic_order": "none"}, "notes_on_the_results": {"notes": ["The free electrons' plasma energy is 5.40 eV (5.3 across c and 5.5 along c). The mean ε₁ first rises through zero at 3.57 eV, but with an ε₂ of 3.2 that is too damped to count as a plasmon. With such a loss a zero counts only if its width is under a fifth of its energy, and this one's width is 0.79 eV. The lowest zero that is sharp, or has little loss, is the plasmon at 10.83 eV. By axis, the lowest plasmons are: none under 8 eV (a zero at 3.59 eV is too damped) across c and 3.54 eV along c.", "Up to 8 eV, the mean ε₂ of the transitions between bands has local peaks of 16 at 1.9 eV and 5.7 at 4.1 eV. It is already over 1 at 0.3 eV, the lowest energy that is looked at, so no onset is given. A clear window, in which it stays under 1 just above the plasmon, is looked for only where the plasmon lies under 5 eV.", "At 633 nm, depending on the polarisation, it reflects 60% across c and 68% along c, a contrast of 7 points by the unrounded values.", "Between 0.5 and 5 eV, a small sphere of it in water absorbs with its most prominent peak at 3.26 eV, where its cross-section for each volume is 92 μm² per μm³ and ε is −2.7 + 3.6i for the polarisation that absorbs most. The sphere's plasmon needs ε₁ near −3.5 and a small ε₂.", "From 7.52 eV to 7.98 eV, ε₁ is negative for one polarisation and positive for another, and that is the widest of several such stretches. But to count as hyperbolic it has to be larger in size than ε₂ in both, and no such range is 0.05 eV wide. Within that stretch it comes nearest at 7.76 eV, where ε is 0.19 + 3.1i across c and −0.82 + 3.1i along c."]}, "run_times": {"this_property": ["r²SCAN single point with independent-particle optics (8 atoms, 360 k-points, 180-point k-mesh for the optics, 130 bands, k·p interpolation between the k-points): 56 s on 4 vCPUs (AMD EPYC)."]}}